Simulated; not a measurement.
{"formula": "Cu2FeSiS4", "space_group": "I-42m", "property": "lattice thermal conductivity", "of": {"temperature_K": 300}, "method": {"name": "the phonons' Boltzmann equation with three-phonon, four-phonon and isotope scattering but none by spins, and wave-like tunnelling between branches, on forces from r²SCAN", "program": "The DFT code, phono3py 4.13 and FourPhonon 1.3, with our own scripts for the force constants", "known_error": "In our test of r²SCAN near 300 K on 44 crystals that are bonded in three dimensions, it lay typically 13% above single crystals' measured values and 50% above polycrystals', and one in ten was off by a factor of 2. None of those was a metal or a magnet, or held hydrogen."}, "notes": ["The crystal is taken as perfectly ordered, and any mixing of its elements on one kind of site, as in a solid solution, would usually lower the conductivity, and greatly if their masses differ widely.", "The conductivity is a mean over directions, for the perfect lattice as it is at 0 K, whether or not that survives to this temperature.", "The force constants were fitted to the forces in 68 randomly displaced supercells, with Born charges found by perturbation theory with PBEsol+U, on the crystal as relaxed in that, with a U of 3.5 eV on Fe.", "The strongest bonds set the cubic forces' share, which says little of a loosely held atom.", "The carriers' medians are weighted by the heat that each mode carries, and that of the free path needn't be the product of the other two. These medians follow whichever modes still carry the heat, so more scattering can raise them.", "Branches are counted from the lowest at each wavevector.", "The phonons' mesh has 1,210 wavevectors, and a listed mode's share of the heat is that of all its equivalent wavevectors together. The modes nearest Γ also stand for the longer waves that the mesh misses, so their shares, and those of the lowest frequencies, depend on the mesh.", "Tunnelling between branches is in the conductivity, and is left out of the shares of the heat and of the medians.", "The heat capacity and the diffusivity too are the vibrations' alone.", "Wavevectors q are in the reciprocal axes of the conventional cell.", "The remaining notes are on the crystal's structure and ground state.", "r²SCAN can choose the wrong magnetic order, or give one to a crystal that really has none."], "caution": "The crystal's structure or ground state is in some doubt; see the notes after the results.", "values": {"conductivity_W_per_m_K": 7.5, "conductivity_by_axis_W_per_m_K": {"a": 7.7, "b": 7.7, "c": 7.1}, "isotopically_pure_conductivity_W_per_m_K": 7.6, "conductivity_in_100_nm_grains_W_per_m_K": 3.3, "conductivity_by_axis_within_one_100_nm_grain_W_per_m_K": {"a": 3.5, "b": 3.5, "c": 2.9}, "frequency_below_which_heat_is_carried_in_100_nm_grains_cm-1": {"50%": 57, "90%": 125}, "percent_of_heat_by_the_lowest_three_branches_in_100_nm_grains": 81, "lattice_thermal_diffusivity_mm2_per_s": 3.7, "isochoric_heat_capacity_MJ_per_m3_K": 2.03, "heat_carriers": {"median_free_path_nm": 170, "median_speed_km_per_s": 2.8, "median_lifetime_ps": 43, "percent_of_heat_capacity_that_carries_half_the_heat": 0.37}, "frequency_below_which_heat_is_carried_cm-1": {"50%": 42, "90%": 78}, "percent_of_heat_by_frequency_cm-1": {"0 to 20": 6, "20 to 40": 42, "40 to 60": 29, "60 to 80": 14, "80 to 100": 3, "100 to 120": 2, "over 120": 5}, "percent_of_heat_by_branch": {"1": 36, "2": 34, "3": 22, "4": 0, "5": 1, "6": 1, "7 to 24": 6}, "modes_that_carry_the_most_heat": [{"branch": 2, "at": "q = (1/11, 0, 0)", "equivalent_wavevectors": 4, "frequency_cm-1": 21, "speed_km_per_s": 3.4, "lifetime_ps": 210, "percent_of_heat": 5.4}, {"branch": 3, "at": "q = (1/11, 0, 0)", "equivalent_wavevectors": 4, "frequency_cm-1": 31, "speed_km_per_s": 5.3, "lifetime_ps": 85, "percent_of_heat": 5.3}, {"branch": 3, "at": "q = (1/11, 0, 1/5)", "equivalent_wavevectors": 8, "frequency_cm-1": 50, "speed_km_per_s": 5.4, "lifetime_ps": 40, "percent_of_heat": 4.9}, {"branch": 1, "at": "q = (1/11, 0, 0)", "equivalent_wavevectors": 4, "frequency_cm-1": 19, "speed_km_per_s": 3.3, "lifetime_ps": 180, "percent_of_heat": 4.5}, {"branch": 2, "at": "q = (1/11, 0, 1/5)", "equivalent_wavevectors": 8, "frequency_cm-1": 31, "speed_km_per_s": 3.3, "lifetime_ps": 82, "percent_of_heat": 3.8}, {"branch": 1, "at": "q = (1/11, 0, 1/5)", "equivalent_wavevectors": 8, "frequency_cm-1": 21, "speed_km_per_s": 2.4, "lifetime_ps": 140, "percent_of_heat": 3.2}, {"branch": 3, "at": "q = (0, 0, 1/5)", "equivalent_wavevectors": 2, "frequency_cm-1": 35, "speed_km_per_s": 5.3, "lifetime_ps": 72, "percent_of_heat": 2.7}, {"branch": 3, "at": "q = (1/11, 1/11, 0)", "equivalent_wavevectors": 4, "frequency_cm-1": 48, "speed_km_per_s": 5.4, "lifetime_ps": 46, "percent_of_heat": 2.6}], "heat_capacity_weighted_anharmonic_linewidth_percent_of_frequency": 2.2, "cubic_forces_at_classical_thermal_displacements_percent_of_harmonic": 20, "four_phonon_percent_of_heat_carrying_phonons_scattering": 14, "tunnelling_percent_of_conductivity": 2}, "structure": {"cell": {"a": 5.263, "c": 10.304}, "sites": [["Cu", "4d", 0, 0.5, 0.25], ["Fe", "2a", 0, 0, 0], ["Si", "2b", 0, 0, 0.5], ["S", "8i", 0.2349, 0.2349, 0.378]], "relaxed_in": "r²SCAN", "starting_structure": "a calculated one from the Alexandria database"}, "ground_state": {"method": "r²SCAN", "program": "dft", "energy_above_hull_meV_per_atom": 0, "magnetic_order": "antiferromagnetic"}, "notes_on_the_results": {"notes": ["The forces are those of the antiferromagnetic state that was calculated, at 0 K. Its spins then have less symmetry than the crystal, so the fit averages the force constants over their domains, and misses the harmonic forces by 0.8%. Heat that the spins carry is left out, and so is their scattering of phonons. That scattering would lower the lattice's part, above all where the spins are disordered. In our test at 300 K, MnF₂, MnO and MnTe, and NiO and Fe₂O₃ with a U, came out at 0.7 to 1.4 times their measured conductivities, but Cr₂O₃ at 3.4 times.", "The conductivity would be 16% higher without four-phonon scattering, and unchanged in the relaxation-time approximation.", "Our own correction for the longest sound waves, which phono3py's mesh samples poorly, gives 17% of the conductivity.", "The grains' walls are taken to scatter every phonon. The conductivity in grains includes 0.14 W/(m K) of tunnelling, which was calculated again with the walls' scattering added to the modes' widths. The values by axis within one grain include tunnelling.", "By the fitted force constants, the lowest optical mode at Γ is 92 cm⁻¹, moving the atoms mostly perpendicular to c, with 45% of its kinetic energy on Cu, 32% on Fe and 22% on S; and the lowest mode of the waves that double the cell, at q = (1/2, 1/2, 0), is 65 cm⁻¹, moving the atoms mostly perpendicular to c, with 78% of its kinetic energy on Cu and 22% on S. A mode can be low because its atoms are heavy, so these shares needn't show which atom is held most loosely.", "A separate calculation of its harmonic spectrum, by frozen waves, found no imaginary mode at its own wavevectors.", "The remaining notes are on the crystal's structure and ground state.", "Without a U, the gap in r²SCAN of a compound with moments on an open d shell can be several times too narrow."]}, "run_times": {"this_property": ["Drawing of randomly displaced supercells: 2 s on 4 vCPUs (AMD EPYC).", "r²SCAN single point, 72 runs (spin-polarised): from 23 s (64 atoms, 2×2×2 k-mesh) to 2.6 min (80 atoms, 2×2×2 k-mesh) on 16 vCPUs, summing to 82 min.", "PBEsol+U single point, 4 runs (16 atoms, spin-polarised): from 13 s (24 k-points, light settings) to 25 s (50 k-points) on 4 vCPUs (Intel Xeon), summing to 75 s.", "PBEsol+U single point (16 atoms, 144 k-points, spin-polarised): 14 s on 16 vCPUs (Intel Xeon).", "PBEsol+U search for the lowest filling of the orbitals, 2 runs (16 atoms, spin-polarised, light settings): 22 s (15 k-points) and 27 s (12 k-points) on 4 vCPUs (Intel Xeon).", "PBEsol+U relaxation (16 atoms, 50 k-points, spin-polarised, 5 steps): 30 s on 16 vCPUs (Intel Xeon).", "PBEsol+U single point with band energies, 3 runs (16 atoms, 144 k-points, spin-polarised): from 39 s (bands at 56 k-points) to 43 s (bands at 65 k-points) on 16 vCPUs (Intel Xeon), summing to 2.0 min.", "PBEsol+U DFPT permittivity and Born charges with their ground state (16 atoms, 100 k-points, further k-points of its own for the field's response, spin-polarised): 3.2 min on 16 vCPUs (Intel Xeon).", "phono3py and FourPhonon, phonon Boltzmann transport with three-phonon scattering and randomly sampled four-phonon processes, after a fit of force constants to given forces (8 atoms, 1,210 three-phonon q-points): 2.8 min on 16 vCPUs (AMD EPYC).", "Together these used 24 vCPU-hours."]}}